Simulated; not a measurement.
{"formula": "Ti3VSe8", "space_group": "R-3m", "property": "magnetic ground state among collinear orders", "method": {"name": "r²SCAN+rVV10", "program": "dft", "known_error": "On metals of V to Ni other than oxides and halides in our tests, it told rightly whether a magnet has a net moment or is an antiferromagnet in 82 of 96, made strong magnets' net moments 14% too large on average, and gave moments to 13 of 22 that have no magnetic order. Its competing phases and elements may have used any of our builds. Put on one zero, their energies agreed within 0.13 meV per atom in nine of ten, but about one magnetic run in fifty ended in another state."}, "notes": ["The moments are spins alone, and a site's is that within a sphere whose radius is about 0.4 of its atom's shortest bond.", "A label such as Se2 counts that element's sites, in the structure's order.", "Plain r²SCAN's moments in the antiferromagnetic metals that we tested were about right where the measured ones are large, but 1 to 2 μB too high where those are about 2 μB or less. Plain r²SCAN also gives moments, small or large, to many metals that have no magnetic order.", "Without a U, r²SCAN+rVV10 can turn an insulating sulfide or selenide with moments into a metal, as r²SCAN did GaV₄S₈ in our tests, though most such metals had no gap in HSE06 either."], "caution": "Some of these results are doubtful; see the notes after them.", "structure": {"cell": {"a": 6.999, "c": 18.908}, "sites": [["Ti", "9d", 0.5, 0, 0.5], ["V", "3b", 0, 0, 0.5], ["Se", "6c", 0, 0, 0.2486], ["Se", "18h", 0.1654, 0.8346, 0.581]], "relaxed_in": "r²SCAN+rVV10", "starting_structure": "a calculated one from the Alexandria database"}, "values": {"magnetic_order": "antiferromagnetic", "kind_of_order_is_decided_in_this_method": false, "net_moment_μB_per_formula_unit": 0.0, "site_moments_μB": {"Ti": [0.06, -0.06], "V": [1.32, -1.32], "Se2": [0.05, -0.05]}, "list_of_orders": [{"order": "parallel spins", "energy_meV_per_magnetic_atom": 0}, {"order": "the ground state's order (spins opposed in none of the V–V pairs at 7.00 Å and all at 7.49 Å)", "energy_meV_per_magnetic_atom": 0.1}, {"order": "spins opposed in 1/3 of the V–V pairs at 7.00 Å and 1/6 at 7.49 Å", "energy_meV_per_magnetic_atom": 12.8}, {"order": "spins opposed in 2/3 of the V–V pairs at 7.00 Å and 1/3 at 7.49 Å", "energy_meV_per_magnetic_atom": 37}]}, "ground_state": {"method": "r²SCAN+rVV10", "program": "dft", "energy_above_hull_meV_per_atom": 22}, "notes_on_the_results": {"notes": ["By their coarse meshes of k-points, the list's energies can be several meV off.", "The magnetic order is undecided, since the lowest states are too close to rank with confidence. One of them has a net moment of 1.3 μB per formula unit, and the values are for another. Spins are parallel out to 7.00 Å, and opposed in all of the V–V pairs at 7.49 Å and in all at 10.25 Å. The spins form alternating (001) layers, 6.3 Å apart. With its spins parallel, the net moment is 1.25 μB per formula unit, which counts the spin outside the spheres too.", "No state is clearly lower than this one, of those found from 12 collinear starts. The list's distances and energies, per V, are from rougher runs with fewer k-points, on the structure relaxed from parallel spins. With the two compared states relaxed and with the full k-points, this state lies 1.6 meV per V below parallel spins. The list leaves out further states, from +39 up."]}}